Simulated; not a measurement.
{"formula": "ZrAl", "space_group": "Cmcm", "property": "Bader charges", "method": {"name": "r²SCAN, with Bader's analysis of the density", "program": "our DFT code", "known_error": "In our tests on over 100 crystals, our DFT code's and VASP's mean charges of an element differed by 0.01 e in the median, and by about 0.3 e at most, in perchlorates, where our DFT code's match a calculation with all the electrons."}, "notes": ["A Bader charge is not an oxidation state: in a salt it's usually smaller, and in an alloy it also counts how the atoms share the space.", "Our own script averages the atoms' charges, and gives any maximum of the density on a bond between two like atoms of a non-metal or metalloid to those atoms.", "Electrons between the atoms, as in an electride, count as an atom's unless the density has a maximum there."], "caution": "The crystal's structure or ground state is in some doubt; see the notes after the results.", "structure": {"cell": {"a": 3.369, "b": 10.904, "c": 4.275}, "sites": [["Zr", "4c", 0, 0.1592, 0.25], ["Al", "4c", 0, 0.4289, 0.25]], "relaxed_in": "r²SCAN", "starting_structure": "a calculated one from the Materials Project"}, "values": {"mean_charges_e": {"Zr": 0.99, "Al": -0.99}, "mean_basin_volumes_Å3": {"Zr": 17.9, "Al": 21.4}}, "ground_state": {"method": "r²SCAN", "program": "our DFT code", "energy_above_hull_meV_per_atom": 22, "magnetic_order": "none"}, "notes_on_the_results": {"notes": ["The remaining notes are on the crystal's structure and ground state.", "Learned potentials relaxed some other structures of this formula and put them higher, and DFT didn't calculate them, so one may still be lower."]}, "run_times": {"this_property": ["Our DFT code, r²SCAN single point with Bader charges (4 atoms, 2,560 k-points): 11 s on 4 vCPUs (AMD EPYC)."]}}